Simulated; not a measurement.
{"formula": "Rb2Hg2PdCl8", "space_group": "C2/m", "property": "spin–orbit splittings at the band edges", "method": {"name": "r²SCAN with spin–orbit coupling", "program": "dft", "known_error": "In our tests on 11 semiconductors with no atom heavier than tellurium, r²SCAN's split-off energies were typically 5% under the measured ones (in Carrier and Wei, arXiv:cond-mat/0403409), while its gaps are usually too narrow, and its spin splittings have had only one test against measurement (Sakano et al., arXiv:1205.3005)."}, "notes": ["The bands, and so the gap, were made self-consistent with spin–orbit coupling, with no atom moved.", "The crystal has an inversion, which with time reversal keeps every level twofold, so no band's spins are split.", "Coordinates of k are in the reciprocal axes of the conventional cell.", "The remaining notes are on the crystal's structure and ground state.", "In our tests on compounds of Rh, Ir, Pd, Pt or Au with oxygen or a halogen, the gap in r²SCAN+rVV10 was typically 30 to 50% narrower than HSE06's, which may itself be too wide."], "structure": {"cell": {"a": 11.426, "b": 6.698, "c": 9.665, "beta": 109.36}, "sites": [["Rb", "4i", 0.3969, 0, 0.172], ["Hg", "4i", 0.1335, 0, 0.4015], ["Pd", "2a", 0, 0, 0], ["Cl", "4i", 0.0844, 0, 0.6937], ["Cl", "4i", 0.3503, 0, 0.5051], ["Cl", "8j", 0.1341, 0.2412, 0.1361]], "relaxed_in": "r²SCAN+rVV10", "starting_structure": "a calculated one from the Materials Project"}, "values": {"r²SCAN_gap_without_the_coupling_eV": 1.96, "r²SCAN_gap_with_the_coupling_eV": 1.89, "valence_top_at": "zone-boundary point k = (0.5, 0.5, 0)", "conduction_bottom_at": "near k = (0.01, 0.5, 0.49)", "valence_spin_splitting_meV": 0, "valence_spin_splitting_coefficient_α_eV_Å": 0, "conduction_spin_splitting_meV": 0, "conduction_spin_splitting_coefficient_α_eV_Å": 0}, "ground_state": {"method": "r²SCAN+rVV10", "program": "dft", "energy_above_hull_meV_per_atom": 0, "magnetic_order": "none"}, "notes_on_the_results": {"notes": ["Without the coupling, the valence edge at the zone-boundary point k = (0.5, 0.5, 0) has three levels within 278 meV. With it, the second pair of levels there lies 190 meV lower than the first, and the third 376 meV lower. The closest fit to one threefold level has a split-off energy of 203 meV. That doesn't count as a value, since without the coupling another level lies only 68 meV beyond them, and may be among those pairs.", "Without the coupling, the conduction edge isn't a threefold level that lies clear of the other bands, so it gets no split-off energy."]}, "run_times": {"this_property": ["r²SCAN single point, 2 runs (13 atoms): 17 s (30 k-points) and 27 s (120 k-points) on 4 vCPUs.", "r²SCAN single point with band energies, 2 runs (13 atoms, 30 k-points): 8 s (bands at 53 k-points) and 13 s (bands at 77 k-points) on 16 vCPUs (AMD EPYC).", "r²SCAN single point with band energies (13 atoms, 30 k-points, bands at 15 k-points): 22 s on 4 vCPUs (AMD EPYC).", "r²SCAN+SOC single point with band energies (13 atoms, 30 k-points, with a search for the band edges over many further k-points): 19 s on 16 vCPUs (AMD EPYC).", "Together these used 15 vCPU-minutes."]}}